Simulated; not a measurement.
{"property": "capture of carriers at a defect's level", "host": "monoclinic HfO₂", "formula": "HfO2", "space_group": "P2_1/c", "defect": "Ba on a site of Hf next to S on a site of O", "symbol": "Ba_Hf–S_O", "level": "(-1/-2)", "lies_on": "site 2 of O's 2 kinds (3 Hf at a mean 2.08 Å in the crystal)", "series": ["Capture at the levels of Ba_Hf–S_O in monoclinic HfO₂", "Capture at the (-1/-2) level of Ba_Hf in monoclinic HfO₂, alone and with a neighbouring defect", "Capture at the (-1/-2) level of S_O in monoclinic HfO₂, alone and with a neighbouring defect"], "method": "Every value is calculated by DFT, and not measured, in our plane-wave PAW DFT code. Each is under its method's name: the screened hybrid HSE06; DD-r²SCAN, which is r²SCAN with a share of 1/ε∞ = 0.22 of unscreened exact exchange; the middle-range hybrid HISS; or plain r²SCAN, whose gap is too narrow. The cell has 144 sites, on r²SCAN's lattice, with one mean-value k-point and smooth cutoffs centred on 510 eV (HSE06 and HISS) and 540 eV (DD-r²SCAN and r²SCAN). Each charge's start came from a search of many sites, shapes and spins in r²SCAN and HSE06, on an earlier build. HSE06 relaxed those starts. To find two states that a downhill path joins, one charge's structure is then given the other charge and relaxed. Each method relaxed both states at those spins, and followed each along the line through the minima, with closed shells kept unpolarised. Lower electronic states were searched for at both minima's structures, and not at the other points. The points take a looser SCF tolerance than the default, which moved a test's energy by under 0.2 meV. Where the carrier leaves its orbital on the defect, the difference of the two curves is extended as a straight line. Levels have Kumagai and Oba's correction (Phys. Rev. B 89, 195205), and count from that method's own band edges. The ions beyond the cell are added, as a second vibration that a point charge displaces, to the relaxation energies, Huang–Rhys factors, light, barriers and cross-sections. Cross-sections follow Alkauskas, Yan and Van de Walle (Phys. Rev. B 90, 075202), on each method's anharmonic curves. All take HSE06's electron–phonon coupling with the bands within 26 meV of the edge, uncorrected for the cell's charge, and a point charge's Sommerfeld factor at HSE06's harmonic mean mass. That analysis is by our own code. There is no spin–orbit coupling, dispersion term, vibrational entropy or narrowing of the gap by vibrations.", "lab_check": {"result": "This kind missed most of the marks that were set before it was compared with measurements. Only its levels passed. The figures are HSE06's, mostly for Si, Ge and GaN, and no gate oxide or silicon nitride was checked.", "levels": "Passed in HSE06 and DD-r²SCAN, and missed in the other two. 55 of 57 were found, and missed by 0.13 eV on average (10% of the gap), and by up to 0.67. DD-r²SCAN's missed by 0.13, HISS's by 0.18 and r²SCAN's by 0.28. Differences within a host missed by 0.14 eV, which is 90% of their mean size, though those over 0.2 eV had the right sign in 93% of pairs. The only three in oxides (Ga₂O₃ and ZnO) were all about 0.4 eV too shallow (34 to 71% of their depth). HSE06's gaps of GaN and AlN are 8% too narrow, and the other hybrids' 5 to 16% too wide. Oxides' gaps may be further off.", "relaxation_energies": "Missed. 20 were too large by 0.17 eV on average (53% of the measured mean), as an offset and not a factor, and the other hybrids' were larger still. In GaN about 0.07 eV of that comes from how the measured ones are defined. Changes within a host were good to 28%, and those over 0.1 eV had the right sign in 96% of pairs. Ten phonon energies were 37% too low, largely as they leave out the ions beyond the cell.", "light": "Missed. All 16 energies were too low, by 0.45 eV on average (17%; DD-r²SCAN's missed by 12% and HISS's by 11%) and by up to 1.3 in ZnO, though changes over 0.2 eV within a host all had the right sign. Ten widths in GaN were within 11% on average, but their order was unreliable.", "cross_sections": "Missed badly. 30 of 44 got a value. The 16 that release under three times their relaxation energy were off by a median factor of 10, and by up to 10⁵. The other 14 were off by a median factor of about 6,000, and by up to 10¹⁰ or more, nearly all too low, as were all 7 at attractive centres.", "barriers": "Missed. The cross-sections' own had a value for only 11, which missed by 0.02 eV on average, or as much as their size. Of the 16 classical barriers on the curves, 8 were under 0.1 eV, and the rest were 0.12 to 2.3 eV. So a high barrier or a small cross-section here doesn't show that the real capture is slow."}, "known_error": "A random sample, of 69 levels of 25 defects, was repeated in HSE06 in a cell about twice as large, at one k-point. In gaps over 2 eV the levels moved by 0.3% of the gap on average, the relaxation energies by 1.5% of their mean and the barriers by 5% of theirs. In narrower gaps those were 1.3%, 7% and 27%, the last mostly in a few cases. Cross-sections typically moved under twofold, but at worst by over 10⁵ (in Ge). By the later, fuller set of those repeats, about one in nine distances between the minima, and one in seven Huang–Rhys factors, moved by 10% or more. Searching 26 crossings in all coordinates changed their barriers by about 20% of their mean, and lowered 5 by over 0.1 eV. In a small cell, VASP's HSE06 repeated 172 sums of the two relaxation energies to 0.3% of their mean in the wider gaps, and to 0.5% in the narrower. In one more it ended in another electronic state, and was 55% higher. A barrier that rests on an extended curve is rough. Searching 61 defects again, with three times the random moves, found a lower state at 7 of their 183 stable charges (4%).", "definitions": "Q is the mass-weighted distance along the straight line from the higher charge's minimum (x = 0) to the lower's (x = 1). A charge's relaxation energy is its energy at the other's structure above its own minimum. Its phonon energy is from the cell's curvature along Q about that minimum, and its Huang–Rhys factor counts the phonons in its relaxation. A barrier on the curves is the least classical energy at which the two states meet, with the carrier at its band's edge. Tunnelling or a crossing off the line can make a real activation energy far lower, and a repulsive centre's field adds to it. Marcus's is (released − λ)²/4λ, for the mean relaxation energy λ, where the two are within twofold. A capture is inverted if it releases more than the final charge's relaxation energy. Light's energies are vertical ones, between the level and that band's edge. They're given where they lie in the gap and both charges keep the carrier on the defect, and don't show that it glows. A width is at half height, for a Gaussian. It takes one vibration along the line for all those in the cell, and so is narrower than they would give wherever soft and stiff ones both take part. A cross-section is for direct capture by many phonons alone, into one final structure, and is the coefficient over √(3kT/m), with the density-of-states mass. It leaves out capture through excited or hydrogen-like states, other vibrations, Auger capture and light, so a real one can be far larger. The carrier is taken to be in its band, though many oxides trap holes by themselves. A host's atom between the sites, with an empty site beside it, has sometimes just swung aside by about 1 Å, with its bonds whole. A small v is a vacancy.", "notes_with_values_in_HSE06_unless_they_name_another_method": ["In this host HSE06 traps a hole with no defect, about 0.11 eV from its band's edge. So a defect binds one only by as much as its level is deeper than that.", "Some of these results are doubtful; see the notes after them."], "band_gap_eV": {"HSE06": 5.72, "DD-r²SCAN": 6.58, "HISS": 6.58, "r²SCAN": 4.59}, "level_above_valence_band_eV": {"HSE06": 2.35, "DD-r²SCAN": 2.79, "HISS": 2.88, "r²SCAN": 1.65}, "distance_between_the_minima_u½Å": {"HSE06": 3.04, "DD-r²SCAN": 3.02, "HISS": 2.98, "r²SCAN": 2.89}, "longest_move_of_an_atom_Å": {"HSE06": 0.27, "DD-r²SCAN": 0.28, "HISS": 0.29, "r²SCAN": 0.24}, "part_of_each_relaxation_energy_from_ions_beyond_the_cell_eV": 0.28, "states": [{"charge": -1, "net_spin_μB": 1, "structure_in_HSE06": "One Ba lies on a 7-fold site of Hf, with 6 O at 2.34 to 2.60 Å and 1 S at 2.97 Å. One S lies between the sites, with 6 O at 2.32 to 2.94 Å, 3 Hf at 2.45 to 2.71 Å and 1 Ba at 2.97 Å. A 3-fold site of O is empty, 2.18 Å from the Ba and 1.09 Å from the S. Those two atoms are 2.97 Å apart.", "relaxation_energy_eV": {"HSE06": 1.04, "DD-r²SCAN": 1.07, "HISS": 1.11, "r²SCAN": 0.9}, "phonon_energy_meV": {"HSE06": 28, "DD-r²SCAN": 29, "HISS": 30, "r²SCAN": 27}, "Huang_Rhys_factor": {"HSE06": 30.0, "DD-r²SCAN": 31.0, "HISS": 31.0, "r²SCAN": 26.0}}, {"charge": -2, "net_spin_μB": 0, "structure_in_HSE06": "One Ba lies on a 7-fold site of Hf, with 6 O at 2.35 to 2.64 Å and 1 S at 2.85 Å. One S lies 0.98 Å from a 3-fold site of O, with 3 Hf at 2.40 to 2.76 Å, 8 O at 2.62 to 3.05 Å and 1 Ba at 2.85 Å. Those two atoms are 2.85 Å apart. Only an atom's twelve nearest neighbours are counted, and others may be as near as the last.", "relaxation_energy_eV": {"HSE06": 1.32, "DD-r²SCAN": 1.36, "HISS": 1.4, "r²SCAN": 1.16}, "phonon_energy_meV": {"HSE06": 29, "DD-r²SCAN": 30, "HISS": 31, "r²SCAN": 29}, "Huang_Rhys_factor": {"HSE06": 39.0, "DD-r²SCAN": 39.0, "HISS": 39.0, "r²SCAN": 34.0}}], "electron_capture": {"reaction": "Ba_Hf–S_O(-1) + e⁻ → Ba_Hf–S_O(-2)", "centre": "repulsive", "energy_released_eV": {"HSE06": 3.37, "DD-r²SCAN": 3.79, "HISS": 3.69, "r²SCAN": 2.94}, "barrier_rests_on_an_extended_curve_in": "DD-r²SCAN", "Marcus's_barrier_eV": {"HSE06": 1.02, "DD-r²SCAN": 1.37, "HISS": 1.18, "r²SCAN": 0.88}, "emitted_light_eV": {"HSE06": 2.05, "DD-r²SCAN": 2.44, "HISS": 2.29, "r²SCAN": 1.77}, "its_width_at_0_K_eV": {"HSE06": 0.58, "DD-r²SCAN": 0.59, "HISS": 0.61, "r²SCAN": 0.55}, "absorbed_light_that_frees_the_carrier_eV": {"HSE06": 4.41, "DD-r²SCAN": 4.86, "HISS": 4.8, "r²SCAN": 3.84}, "direct_multiphonon_cross_section_at_300_K_cm²": {"HSE06": "under 1e-24", "DD-r²SCAN": "under 1e-24", "HISS": "under 1e-24", "r²SCAN": 1.2e-23}, "in_HSE06": {"coupling_eV_per_u½Å": 0.0064, "coupling_taken_at": "Ba_Hf–S_O(-2)", "Sommerfeld_factor_at_300_K": 0.009}}, "hole_capture": {"reaction": "Ba_Hf–S_O(-2) + h⁺ → Ba_Hf–S_O(-1)", "centre": "attractive", "energy_released_eV": {"HSE06": 2.35, "DD-r²SCAN": 2.79, "HISS": 2.88, "r²SCAN": 1.65}, "barrier_rests_on_an_extended_curve_in": "HSE06", "Marcus's_barrier_eV": {"HSE06": 0.29, "DD-r²SCAN": 0.51, "HISS": 0.53, "r²SCAN": 0.09}, "emitted_light_eV": {"HSE06": 1.31, "DD-r²SCAN": 1.72, "HISS": 1.77, "r²SCAN": 0.75}, "its_width_at_0_K_eV": {"HSE06": 0.46, "DD-r²SCAN": 0.47, "HISS": 0.48, "r²SCAN": 0.44}, "absorbed_light_that_frees_the_carrier_eV": {"HSE06": 3.67, "DD-r²SCAN": 4.14, "HISS": 4.29, "r²SCAN": 2.81}, "doubts_on_the_cross_section": "An attractive centre often captures much faster through its hydrogen-like states.", "direct_multiphonon_cross_section_at_300_K_cm²": {"HSE06": 1e-19, "DD-r²SCAN": 9.5e-23, "HISS": 6.9e-23, "r²SCAN": 1.3e-16}, "its_range_among_the_hybrids_in_decades": 3.2, "in_HSE06": {"coupling_eV_per_u½Å": 0.0041, "coupling_taken_at": "Ba_Hf–S_O(-1)", "Sommerfeld_factor_at_300_K": 30.0, "coefficient_at_300_K_cm³_per_s": 6.8e-13, "cross_section_cm²": {"150 K": 4e-20, "450 K": 4e-19}, "its_activation_energy_near_300_K_eV": 0.07}}, "agreement_between_methods": {"the_level_lies": {"in the gap's lower half": "HSE06, DD-r²SCAN, HISS and r²SCAN"}, "the_lower_barrier_on_the_curves_is": {"neither, within 0.05 eV or both too high": "HSE06", "the electron's": "DD-r²SCAN and HISS", "the hole's": "r²SCAN"}, "the_electron's_capture_is": {"inverted": "HSE06, DD-r²SCAN, HISS and r²SCAN"}, "the_hole's_capture_is": {"inverted": "HSE06, DD-r²SCAN, HISS and r²SCAN"}, "range_of_λ_among_the_hybrids_as_percent_of_its_mean": 7}, "atoms_in_HSE06": {"orbital_that_takes_the_carrier": "By Löwdin's projections at x = 0.5 and one k-point, which can make like atoms differ, it has 55% on S1 (mostly p) and 20% on O1 (mostly p), and 2% on the half of the atoms that is furthest from the defect.", "bonds_and_near_distances_that_change_most_Å_from_-1_to_-2": ["S1–O1 2.32 → 2.71", "Hf4–S1 3.318 → 3.193", "Ba1–S1 2.965 → 2.853", "Hf5–S1 3.391 → 3.484", "O11–Hf3 2.220 → 2.304", "Hf6–S1 3.445 → 3.365", "Hf5–O10 2.127 → 2.195"], "columns": "atom | place at x = 0, in Å from the defect's middle | move to x = 1, in Å | moments at x = 0 and 1, in μB | Bader charges likewise", "nearest_atoms": ["Ba1 | -0.35 -0.38 -1.61 | 0.00 -0.01 -0.05 | 0.04 0.00 | 1.53 1.51", "S1 | 0.07 -0.02 1.30 | -0.05 -0.03 -0.15 | 0.50 0.00 | -0.78 -1.21", "O1 | -0.27 1.46 3.06 | -0.12 0.15 0.20 | 0.27 0.00 | -1.23 -1.36", "O2 | 1.75 -1.33 -1.20 | 0.00 0.01 -0.02 | 0.00 0.00 | -1.35 -1.35", "O3 | 0.72 1.60 -2.30 | 0.00 0.00 -0.01 | 0.00 0.00 | -1.34 -1.34", "O4 | -1.29 -1.91 -3.19 | -0.02 -0.02 -0.03 | 0.00 0.00 | -1.39 -1.39", "Hf2 | 2.35 -0.81 0.65 | -0.07 0.00 0.01 | 0.02 0.00 | 2.66 2.65", "O5 | -1.75 -1.99 -0.28 | -0.02 -0.04 -0.04 | 0.01 0.00 | -1.39 -1.38", "O6 | 0.99 -2.39 1.21 | 0.05 -0.07 0.01 | 0.04 0.00 | -1.35 -1.36", "O7 | -1.70 0.91 -3.37 | -0.01 0.01 -0.02 | 0.00 0.00 | -1.40 -1.40", "O8 | -2.18 1.05 -0.44 | -0.03 0.00 -0.02 | 0.00 0.00 | -1.40 -1.40", "Hf3 | -1.33 -0.27 3.61 | 0.06 0.06 -0.03 | 0.00 0.00 | 2.75 2.73", "O9 | 0.81 2.93 1.24 | -0.01 0.00 0.04 | 0.00 0.00 | -1.38 -1.38", "Hf4 | -3.12 -0.66 0.62 | 0.04 0.01 -0.02 | 0.01 0.00 | 2.77 2.77", "Hf5 | 1.58 2.35 3.19 | -0.08 -0.02 0.02 | 0.00 0.00 | 2.77 2.76", "Hf6 | -0.88 -3.32 1.03 | 0.02 0.03 0.00 | 0.00 0.00 | 2.76 2.76", "O10 | 3.13 3.43 2.21 | -0.01 -0.01 0.01 | 0.00 0.00 | -1.41 -1.42", "O11 | -2.38 -1.79 4.84 | 0.00 0.00 -0.01 | 0.00 0.00 | -1.40 -1.40", "O12 | 0.41 3.89 3.88 | 0.04 0.09 -0.01 | 0.01 0.00 | -1.36 -1.36"]}, "curves_in_HSE06": {"columns": "x | Q in u½Å | the cell's energy in eV above its own minimum, of Ba_Hf–S_O(-1) | of Ba_Hf–S_O(-2). Brackets mark a point that the curve leaves out, as one charge's electrons are changing their state there or before it, and a dash one that wasn't obtained.", "points": ["-1.56 | -4.75 | 2.553 | (6.449)", "-1.16 | -3.53 | 1.406 | (5.015)", "-0.79 | -2.39 | 0.620 | 3.469", "-0.41 | -1.25 | 0.159 | 2.123", "0.00 | 0.00 | 0.000 | 1.033", "0.25 | 0.76 | 0.053 | 0.569", "0.50 | 1.52 | 0.204 | 0.247", "0.75 | 2.28 | 0.440 | 0.061", "1.00 | 3.04 | 0.754 | 0.000", "1.38 | 4.19 | 1.357 | 0.132", "1.81 | 5.50 | (2.194) | 0.591", "2.26 | 6.86 | (3.181) | 1.393", "2.73 | 8.30 | – | 2.596"]}, "host_crystal": {"primitive_cell_Å": ["5.1136 0.0000 -0.0068", "0.0000 5.1816 0.0000", "-0.8647 0.0000 5.2237"], "supercell_matrix": [[-1, 2, -1], [1, 2, 1], [2, -1, -1]], "nearest_image_Å": 12.4, "means_over_directions_in_r²SCAN": {"optical_permittivity": 4.55, "static_permittivity": 17.6, "mean_longitudinal_optical_phonon_meV": 83}, "masses_of_one_band_and_valley_in_HSE06": {"electron": {"density_of_states": 1.6, "harmonic_mean": 1.3}, "hole": {"density_of_states": 3.1, "harmonic_mean": 2.7}}}, "notes_on_the_results": {"notes_with_values_in_HSE06_unless_they_name_another_method": ["In Ba_Hf–S_O(-1), S has left its site.", "Ba_Hf–S_O(-1) is never the lowest charge (a negative U), by at least 0.43 eV: 0 and -2 are equal at 2.78 eV from the valence band's edge."]}, "run_times": ["HSE06 relaxation and search for lower electronic states in our DFT code, 3 runs (144 atoms): 30 to 40 s each on one H100.", "HSE06 in our DFT code: both charges' relaxations, the points of both curves, and the searches for lower electronic states (144 atoms): 258 s on one H100.", "HSE06 relaxation of the perfect supercell, and band edges in the primitive cell, in our DFT code (144 atoms): 19 s on one H200.", "HSE06 electron–phonon couplings with the band edges in our DFT code (144 atoms): 173 s on one H100.", "DD-r²SCAN in our DFT code: both charges' relaxations, the points of both curves, and the searches for lower electronic states (144 atoms): 318 s on one H100.", "DD-r²SCAN relaxation of the perfect supercell, and band edges in the primitive cell, in our DFT code (144 atoms): 17 s on one H200.", "HISS in our DFT code: both charges' relaxations, the points of both curves, and the searches for lower electronic states (144 atoms): 313 s on one H100.", "HISS relaxation of the perfect supercell, and band edges in the primitive cell, in our DFT code (144 atoms): 49 s on one H200.", "r²SCAN in our DFT code: both charges' relaxations, the points of both curves, and the searches for lower electronic states (144 atoms): 1,039 s on 32 vCPUs (Intel Xeon 6975P-C).", "r²SCAN relaxation of the perfect supercell, and band edges in the primitive cell, in our DFT code (144 atoms): 20 s on 32 vCPUs (AMD EPYC)."]}